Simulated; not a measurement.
{"formula": "SrLa2Sb2", "space_group": "P4/mbm", "property": "plasma frequency and Fermi velocity", "method": {"name": "r²SCAN+rVV10", "program": "The DFT code and BoltzTraP2 26.3.1", "known_error": "In our tests on 28 metals, its plasma frequencies missed the measured ones by 13% in the median and were mostly too high, most of all in the magnets Fe and FeSn, at 1.7 and 2.6 times the measured."}, "notes": ["BoltzTraP2 interpolated the bands from 287 irreducible k-points. The sums over the Fermi surface are at 300 K, without spin–orbit coupling, averaged over magnetic domains. The plasma frequency is Drude's, unscreened. All electrons are taken to have one mean free path λ, which isn't calculated. Correlations that make electrons heavier are left out.", "These are the figures of the magnetic order that is given, and can change much with that order."], "caution": "The crystal's structure or ground state is in some doubt; see the notes after the results.", "structure": {"cell": {"a": 8.756, "c": 4.391}, "sites": [["Sr", "2a", 0, 0, 0], ["La", "4h", 0.1515, 0.6515, 0.5], ["Sb", "4g", 0.3496, 0.8496, 0]], "relaxed_in": "r²SCAN+rVV10", "starting_structure": "a calculated one from the Alexandria database"}, "values": {"plasma_frequency_eV": 1.23, "rms_fermi_velocity_1e5_m_per_s": 2.6, "resistivity_times_mean_free_path_1e-16_ohm_m2": 88.1, "lowest_plasma_frequency_eV": 1.23, "highest_plasma_frequency_eV": 1.24, "resistivity_times_mean_free_path_along_best_axis_1e-16_ohm_m2": 85.2, "resistivity_times_mean_free_path_along_worst_axis_1e-16_ohm_m2": 94.6}, "ground_state": {"method": "r²SCAN+rVV10", "program": "dft", "energy_above_hull_meV_per_atom": 42, "magnetic_order": "antiferromagnetic"}, "notes_on_the_results": {"notes": ["The plasma frequency is 1.24 eV in the ab plane and 1.23 along c, with a root mean square of 1.23. On their own k-mesh, these sums have 0.29 states per eV and atom at the Fermi level.", "The resistivity times λ is 85.2 × 10⁻¹⁶ Ω m² in the ab plane and 94.6 along c, with a harmonic mean of 88.1.", "The remaining notes are on the crystal's structure and ground state.", "Only some starts reach its moments, and DFT often gives such a metal moments that the real one lacks, so this one's may not be real.", "In its magnetic order, a distortion strains the crystal by up to 0.4%, which is averaged out in the structure that is given."]}, "run_times": {"this_property": ["r²SCAN+rVV10 single point with band energies, 5 runs (10 atoms, 256 k-points, spin-polarised): from 80 s (bands at 52 k-points) to 2.3 min (bands at 320 k-points) on 16 vCPUs, summing to 8.4 min.", "BoltzTraP2, band interpolation and Boltzmann transport, 3 runs (10 atoms, 8 bands): from 2 s (52 irreducible k-points) to 2 s (287 irreducible k-points) on 4 vCPUs (Intel Xeon), summing to 6 s.", "Together these used 2.3 vCPU-hours."]}}